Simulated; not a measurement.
{"formula": "Na5BiO5", "space_group": "C2/m", "property": "refractive index and optical absorption", "method": {"name": "r²SCAN by independent particles, moved to HSE06's gap, without excitons, local fields, phonons or spin–orbit coupling", "program": "dft", "known_error": "In our tests on 54 crystals with direct gaps over 1.2 eV, it missed the refractive index measured below the gap by 3% on average, while Abbe numbers were about a quarter too high, and absorption near the edge was often only half the measured."}, "notes": ["If p, d or f levels of Bi form a band edge, spin–orbit coupling mixes them, which can brighten a weak or forbidden transition, though not one that parity forbids.", "The onsets share the error of HSE06's gap. In our tests on 150 semiconductors to which it gave 1 to 4 eV, HSE06 missed the measured gap by 0.3 eV on average, and was up to about 1 eV too narrow in ionic ones.", "The remaining notes are on the crystal's structure and ground state.", "The gap in r²SCAN is typically 20 to 30% too narrow, by our tests."], "structure": {"cell": {"a": 10.842, "b": 4.522, "c": 6.501, "beta": 108.67}, "sites": [["Na", "2a", 0, 0, 0], ["Na", "4i", 0.3024, 0, 0.1735], ["Na", "4i", 0.321, 0, 0.6431], ["Bi", "2c", 0, 0, 0.5], ["O", "2d", 0, 0.5, 0.5], ["O", "4i", 0.1383, 0, 0.3378], ["O", "4i", 0.1495, 0, 0.8048]], "relaxed_in": "r²SCAN", "starting_structure": "a calculated one from the Materials Project"}, "values": {"refractive_index_at_long_wavelengths": 1.85, "electronic_permittivity": 3.41, "refractive_index_at_589_nm": 1.95, "refractive_index_at_589_nm_by_polarisation": {"at 9° from a": 1.93, "along b": 1.94, "nearly perpendicular to the ab plane": 1.96}, "birefringence_at_long_wavelengths": 0.027, "birefringence_at_589_nm": 0.032, "abbe_number": null, "onset_of_direct_absorption_at_1_per_μm_eV": 2.94, "onset_above_band_gap_eV": 0.48, "onset_of_direct_absorption_at_10_per_μm_eV": 3.26, "direct_absorption_at_589_nm_per_μm": 0, "efficiency_of_an_ideal_solar_cell_0.5_μm_thick_by_direct_absorption_percent": 4.6}, "ground_state": {"method": "r²SCAN", "program": "dft", "energy_above_hull_meV_per_atom": 0, "magnetic_order": "none"}, "notes_on_the_results": {"notes": ["Every transition is moved up by 1.00 eV, which makes the least direct gap 2.64 eV, as in HSE06. The band gap in HSE06 is 2.46 eV, and without phonons nothing is absorbed between the two.", "The transition across r²SCAN's least direct gap, at Γ, is forbidden or nearly so: its Kane energy 2|p|²/m is under 0.01 eV. The first transition at that point whose mean Kane energy is 1 eV or more lies 0.29 eV higher.", "The polarisations' onsets lie close together: their spread, from where one reaches 1 per μm to where all do, is 0.05 eV.", "Up to 10 eV, the mean ε₂, smoothed by 0.1 eV, has peaks of 2.8 at 4.0 eV, 4.2 at 6.7 eV, 2.7 at 7.9 eV and 2.9 at 8.9 eV.", "The mean index rises by 0.1023 from 656 to 486 nm, for an Abbe number of 9.2, which doesn't count, since the crystal absorbs at or near those wavelengths.", "Sunlight (AM1.5G) offers 6.7 mA/cm² above the band gap of 2.46 eV, of which a film 500 nm thick on a mirror, with no reflection at its front, absorbs 2.4 by direct transitions. With only the radiative loss of a perfect absorber with that gap, a film's efficiency would be 4.6%."]}, "run_times": {"this_property": ["HSE06 single point with band energies (11 atoms, 60 k-points, bands at 4 k-points): 12 s on 16 vCPUs (AMD EPYC).", "r²SCAN single point with independent-particle optics (11 atoms, 120 k-points, 60-point k-mesh for the optics, 79 bands, k·p interpolation between the k-points): 68 s on 4 vCPUs (Intel Xeon).", "r²SCAN single point with independent-particle optics (11 atoms, 120 k-points, 1 k-point for the optics, 17 empty bands): 18 s on 4 vCPUs (Intel Xeon).", "Together these used 8.9 vCPU-minutes."]}}